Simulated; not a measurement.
{"formula": "Sr2MnSb2", "space_group": "Pnma", "property": "magnetocrystalline anisotropy and orbital moments", "method": {"name": "r²SCAN with spin–orbit coupling, in the projected form, by second variation, without the spins' canting", "program": "dft", "known_error": "On insulators with first-row d³ or high-spin d⁵ ions in our tests, it missed the measured anisotropy by up to 0.35 meV per magnetic atom. On eight of those in the DFT code, second variation missed by up to 0.13 meV, which was half of that crystal's measured value, and gave the wrong sign for one with a tiny anisotropy. r²SCAN has no unique form for spins that can tilt. On 60 random magnets with small cells, in the DFT code but with older PAW data and coarser k-meshes, the spin–orbit part in its multicollinear form, which we trust less, differed from the projected form's by a median of 21%, and had the other sign for 6."}, "notes": ["These values belong to the calculated collinear order, which may well not be the real one, and another order would have others.", "The anisotropy is for 0 K, and includes the dipolar energy. We haven't tested the orbital moments against measurements.", "The remaining notes are on the crystal's structure and ground state.", "Without a U, the gap in r²SCAN+rVV10 of a compound with moments on an open d shell can be several times too narrow.", "r²SCAN+rVV10 can choose the wrong magnetic order, or give one to a crystal that really has none."], "caution": "Some of these results are doubtful; see the notes after them.", "structure": {"cell": {"a": 15.971, "b": 14.508, "c": 8.255}, "sites": [["Sr", "4c", 0.1256, 0.25, 0.0035], ["Sr", "4c", 0.3733, 0.25, 0.0923], ["Sr", "8d", 0.1091, 0.0597, 0.6264], ["Sr", "8d", 0.1146, 0.5987, 0.0875], ["Mn", "4c", 0.0783, 0.25, 0.4033], ["Mn", "8d", 0.2024, 0.0876, 0.2586], ["Sb", "4c", 0.0013, 0.25, 0.707], ["Sb", "4c", 0.2478, 0.25, 0.4163], ["Sb", "8d", 0.0254, 0.0961, 0.2413], ["Sb", "8d", 0.2485, 0.5691, 0.4331]], "relaxed_in": "r²SCAN+rVV10", "starting_structure": "a measured one from the Crystallography Open Database"}, "values": {"anisotropy_constant_MJ_per_m3": 0.0037, "anisotropy_energy_meV_per_magnetic_atom": 0.0037, "easy_axis": "c", "hard_axis": "b", "direction_is_clear_of_the_known_error": false, "orbital_moments_μB": {"spins along c": {"Mn1": 0.033, "Mn2": 0.027}, "spins along a": {"Mn1": 0.029, "Mn2": 0.026}}}, "ground_state": {"method": "r²SCAN+rVV10", "program": "dft", "energy_above_hull_meV_per_atom": 0, "magnetic_order": "antiferromagnetic"}, "notes_on_the_results": {"notes": ["In the calculated order, spins are opposed in all of the Mn1–Mn2 pairs at 3.30 Å and in none of the Mn2–Mn2 pairs at 4.71 Å. An element's sites are numbered as they come in the structure. The real crystal's pattern can be another.", "Spin–orbit coupling is added to the collinear state by second variation. In r²SCAN the spin moments within atomic spheres are Mn1 ±4.10, Mn2 ±4.23 μB. Without spin–orbit coupling, and on a rough k-mesh, the gap is about 1.0 eV.", "The easiest direction comes out as c. Spins along a cost 0.0037 meV per magnetic atom more, and along b, the hardest, 0.0441. The barrier between the first two is K = 0.0037 MJ/m³, to within about 0.0004 from the k-points and their smearing. K is less than semilocal functionals usually miss by in an insulator, so which direction is easier isn't settled.", "In meV per magnetic atom, the energy along a less that along c is made of −0.0013 from spin–orbit coupling in second variation and +0.0050 from the dipolar fields between the atoms (without a sample's shape). Half the change in each element's spin–orbit energy is Sr −0.0113, Mn +0.0206, Sb −0.0149. That splits what two elements cause together equally between them, and would add up to the first part if second order were exact.", "Orbital moments are means over a site's atoms, projected on orthogonalised (Löwdin) atomic orbitals, in second variation, and positive where parallel to the atom's spin.", "The elements' parts nearly cancel, so second variation may be far off a self-consistent result.", "The dipolar part is summed over the spin density of the run without spin–orbit coupling. It leaves out each atom's field on itself, taking an atom to be all the points that lie nearest to it. With touching spheres as the atoms, it would be +0.0049 meV per magnetic atom, in place of +0.0050.", "In its projected form, r²SCAN sees the spin density only along the direction that is being tested, so a tilt of the spins away from that direction has no exchange field. Symmetry lets the spins cant when they lie along some of these directions. The projected form leaves out the energy of that canting, which can exceed the whole anisotropy, and reverse its sign. Second variation in the multicollinear form, which includes canting but can also give an ion a false anisotropy, above all one of spin ½, would make the whole energy along a less that along c +0.0190 meV per magnetic atom, in place of +0.0037.", "The finest k-mesh has 64 points, with a smearing of 0.05 eV. The directions are compared by their free energies at that smearing. The PAW data and the cutoff, of 528 eV, are the defaults of the DFT code."]}, "run_times": {"this_property": ["r²SCAN single point (60 atoms, 8 k-points, spin-polarised): 40 s on 16 vCPUs (Intel Xeon).", "NumPy and SciPy, dipolar sum over the spin density: 65 s on 16 vCPUs (Intel Xeon).", "r²SCAN single point with force-theorem magnetic anisotropy, continued from the converged state, 3 runs (60 atoms, 8 k-points, spin-polarised): from 8.5 min to 20 min (64-point k-mesh for the non-self-consistent bands) on 16 vCPUs (Intel Xeon), summing to 38 min.", "Together these used 11 vCPU-hours."]}}